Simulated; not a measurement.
{"formula": "Sr4LaO(BO3)3", "space_group": "Cm", "property": "lattice thermal conductivity", "of": {"temperature_K": 600}, "method": {"name": "the phonons' Boltzmann equation with three-phonon, four-phonon and isotope scattering, and wave-like tunnelling between branches, on forces from r²SCAN", "program": "The DFT code, phono3py 4.13 and FourPhonon 1.3, with our own scripts for the force constants", "known_error": "In our tests near 300 K, some in PBEsol, crystals that were too anharmonic for this method or had imaginary modes came out at 0.3 to 4 times the measured value."}, "notes": ["The crystal is taken as perfectly ordered, and any mixing of its elements on one kind of site, as in a solid solution, would usually lower the conductivity, and greatly if their masses differ widely.", "An element's sites are numbered in the order in which the structure lists them.", "Wavevectors q are in the reciprocal axes of the conventional cell. After ≡ comes the shortest equivalent one.", "The remaining notes are on the crystal's structure and ground state.", "The gap in r²SCAN is typically 20 to 30% too narrow, by our tests."], "caution": "Some of these results are doubtful; see the notes after them.", "values": {"conductivity_W_per_m_K": null}, "structure": {"cell": {"a": 8.447, "b": 16.645, "c": 3.819, "beta": 101.97}, "sites": [["Sr", "4b", 0, 0.1126, 0], ["Sr", "4b", 0.117, 0.3171, 0.3282], ["La", "2a", 0.3605, 0, 0.6739], ["B", "2a", 0.7344, 0, 0.3733], ["B", "4b", 0.3092, 0.1928, 0.7549], ["O", "2a", 0.1956, 0, 0.0952], ["O", "2a", 0.5665, 0, 0.2866], ["O", "4b", 0.1587, 0.1699, 0.5666], ["O", "4b", 0.3182, 0.4281, 0.417], ["O", "4b", 0.3275, 0.264, 0.9432], ["O", "4b", 0.4427, 0.1442, 0.7507]], "relaxed_in": "r²SCAN", "starting_structure": "a calculated one from the Open Quantum Materials Database"}, "ground_state": {"method": "r²SCAN", "program": "dft", "energy_above_hull_meV_per_atom": 9, "magnetic_order": "none"}, "notes_on_the_results": {"notes": ["The conductivity isn't settled, since the calculation gives its phonons a mean width of 13.1% of their frequencies, which is too wide for the method, whose limit is 8%. That width may be the method's error, since the crystal has stiff bonds, with phonons up to 1321 cm⁻¹, and where such bonds swing, as in a molecular ion, this method can overstate four-phonon scattering. Without four-phonon scattering, whose calculated rates are unsure once they are so high, the mean width would be 6.0%. The fitted force constants give no imaginary phonon.", "The solution itself came to 0.90 W/(m K), as a mean over directions. That and the figures below may be far off, and count as no values. In our tests, crystals that were too anharmonic mostly came out at 0.4 to 0.9 times their measured conductivities, but CuI at 4 times. The force constants were fitted to the forces in 142 randomly displaced supercells, with Born charges found by perturbation theory with r²SCAN.", "By direction, the solution came to 0.82 W/(m K) along a, 0.89 along b and 0.97 along c.", "The heat capacity is 2.50 MJ/(m³ K). In displacements as large as classical thermal motion's, the cubic forces are 21% of the harmonic ones. The strongest bonds set that figure, which says little of a loosely held atom. Over all the modes, most of which carry little heat, the phonons' widths are on average 13.1% of their frequencies, and would be 6.0% without four-phonon scattering. Four-phonon collisions make 42% of the scattering of those that carry the heat.", "Half of the heat is carried by phonons below 67 cm⁻¹, and nine tenths below 347, in a spectrum that reaches 1321 and whose widest gap runs from 923 to 1198. Half is carried by free paths of over 1.6 nm, in modes that hold 1.2% of the heat capacity. Half is carried by phonons that are faster than 2.4 km/s, and half by those that live longer than 0.68 ps. These medians follow whichever modes still carry the heat, so more scattering can raise them.", "By frequency, in steps of 50 cm⁻¹ from zero, the shares of the heat are 43, 24, 15, 4, 2, 1, 1, 4 and 2%, with 3% above 450. By branch, counted from the lowest at each wavevector, the first 6 carry 15, 26, 10, 6, 4 and 4%, and the other 48 together 36%.", "These are the 8 modes with the largest shares of the heat on this mesh of 390 wavevectors, each with its number of equivalent wavevectors, its frequency, speed and lifetime, and their joint share: branch 2 at q = (0, 0, 1/13), ×2, 21 cm⁻¹, 3.1 km/s, 11 ps, 3.9%; branch 2 at q = (0, 1/3, 0), ×2, 20 cm⁻¹, 2.9 km/s, 11 ps, 3.4%; branch 3 at q = (0, 1/3, 0), ×2, 36 cm⁻¹, 5.2 km/s, 3.3 ps, 3.3%; branch 1 at q = (0, 0, 1/13), ×2, 16 cm⁻¹, 2.5 km/s, 15 ps, 3.3%; branch 1 at q = (0, 1/3, 0), ×2, 14 cm⁻¹, 2.1 km/s, 16 ps, 2.7%; branch 2 at q = (0, 1/3, 1/13), ×4, 27 cm⁻¹, 2.9 km/s, 4.4 ps, 2.4%; branch 2 at q = (1/5, 0, −1/13), ×2, 27 cm⁻¹, 2.8 km/s, 7.2 ps, 2.2%; branch 1 at q = (0, 1/3, 1/13), ×4, 26 cm⁻¹, 2.6 km/s, 4.7 ps, 2.1%. The modes nearest Γ also stand for the longer waves that the mesh misses, so their shares, and those of the lowest frequencies, depend on the mesh. The four-phonon rates are sampled at random, so the lifetime and share of a mode that is scattered mostly that way can be far off.", "It would be 51% higher without four-phonon scattering, 1% higher with one isotope of each element, and the same by relaxation times, which treat every collision as resisting the flow. Tunnelling between modes gives 59% of it, or 0.53 W/(m K), which is left out of the shares of the heat above. Our own correction for the longest sound waves, which phono3py's mesh samples poorly, gives 6% of the conductivity. In grains of 100 nm, whose walls scatter every phonon, it is 0.87 W/(m K), or 97% as much. That includes 0.53 W/(m K) of tunnelling, which was calculated again with the walls' scattering added to the modes' widths. Of the heat in those grains, tunnelling aside, half is carried below 72 cm⁻¹ and nine tenths below 351, and the lowest three branches carry 46%. With tunnelling, the conductivity within such a grain is 0.80 W/(m K) along a, 0.86 along b and 0.94 along c. Tunnelling isn't calculated again for the mean values without four-phonon scattering and with one isotope of each element, but is held at 0.53 W/(m K).", "By the fitted force constants, the lowest optical mode at Γ is 53 cm⁻¹, with 46% of its kinetic energy on Sr (30% on Sr2 and 16% on Sr1), 33% on O and 21% on La; and the lowest mode of the waves that double the cell, at the zone-boundary point q = (1, 0, 0) ≡ (0, 1, 0), is 36 cm⁻¹, moving the atoms mostly along c, with 70% of its kinetic energy on Sr (43% on Sr1 and 27% on Sr2) and 27% on O (11% on O4). Under 40 cm⁻¹ the fit can be off by tens of cm⁻¹, and can hide a weak instability. A mode can be low because its atoms are heavy, so these shares needn't show which atom is held most loosely.", "At 600 K its phonons are strongly damped. Heat then also shifts their frequencies, which is left out, and can change the value by a third or more. The widths and the four-phonon share may be too high, and the conductivity too low, since the crystal has stiff bonds, with phonons up to 1321 cm⁻¹, and where such bonds swing, as in a molecular ion, this method can overstate four-phonon scattering.", "A separate calculation of its harmonic spectrum, by frozen waves, found no imaginary mode at its own wavevectors."]}, "run_times": {"this_property": ["Drawing of randomly displaced supercells: 3 s on 4 vCPUs (AMD EPYC).", "r²SCAN single point, 93 runs: from 12 s (54 atoms, 4 k-points) to 1.7 min (90 atoms, 4 k-points) on 4 vCPUs, summing to 51 min.", "r²SCAN single point, 48 runs: from 7 s (72 atoms, 4 k-points) to 28 s (90 atoms, 4 k-points) on 16 vCPUs, summing to 9.4 min.", "r²SCAN single point, 5 runs (90 atoms, 2×2×2 k-mesh): 3 s each on one H100 GPU, summing to 16 s.", "r²SCAN DFPT permittivity and Born charges with their ground state (18 atoms, 45 k-points, further k-points of its own for the field's response): 4 s on one H100 GPU.", "phono3py and FourPhonon, phonon Boltzmann transport with three-phonon scattering and randomly sampled four-phonon processes, after a fit of force constants to given forces (18 atoms, 390 three-phonon q-points): 12 min on 16 vCPUs (AMD EPYC).", "Together these used 9.1 vCPU-hours and 19 s of an H100."]}}